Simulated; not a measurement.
{"formula": "Sr10Mg5W3Mo2O30", "space_group": "I4/m", "property": "band gap under pressure", "method": {"name": "r²SCAN, from cells of slightly less and more volume with the shape and atoms relaxed, at 0 K", "program": "dft", "known_error": "In our tests of r²SCAN on nine mostly stiff crystals without moments, the gap's dE/d ln V was on average 1.0 eV from the measured one and its dE/dP 7 meV per GPa, though a soft crystal's error per GPa can be many times that."}, "notes": ["The slopes leave out spin–orbit coupling, which can change them.", "The remaining notes are on the crystal's structure and ground state.", "The gap in r²SCAN is typically 20 to 30% too narrow, by our tests."], "caution": "Some of these results are doubtful; see the notes after them.", "structure": {"cell": {"a": 5.566, "c": 39.827}, "sites": [["Sr", "4d", 0, 0.5, 0.25], ["Sr", "8g", 0, 0.5, 0.0501], ["Sr", "8g", 0, 0.5, 0.1504], ["Mg", "2a", 0, 0, 0], ["Mg", "4e", 0, 0, 0.2001], ["Mg", "4e", 0, 0, 0.3999], ["W", "2b", 0, 0, 0.5], ["W", "4e", 0, 0, 0.1001], ["Mo", "4e", 0, 0, 0.2999], ["O", "4e", 0, 0, 0.0519], ["O", "4e", 0, 0, 0.1484], ["O", "4e", 0, 0, 0.2518], ["O", "4e", 0, 0, 0.348], ["O", "4e", 0, 0, 0.4518], ["O", "8h", 0.2235, 0.2947, 0], ["O", "16i", 0.2049, 0.7232, 0.1001], ["O", "16i", 0.2061, 0.7247, 0.2999]], "relaxed_in": "r²SCAN", "starting_structure": "a calculated one from the Materials Project"}, "values": {"gap_slope_with_pressure_meV_per_GPa": null, "gap_slope_with_log_volume_eV": null, "least_direct_gap_slope_with_log_volume_eV": null, "hydrostatic_bulk_modulus_GPa": null}, "ground_state": {"method": "r²SCAN", "program": "dft", "energy_above_hull_meV_per_atom": 0, "band_gap_eV": 2.68, "band_gap_with_spin_orbit_eV": 2.67, "magnetic_order": "none"}, "notes_on_the_results": {"notes": ["Under pressure the cell's shape doesn't follow smoothly, so the numbers that follow may be far off, and don't count as results. With 2% less and more volume (steps of 0.02 in ln V), and the shape and atoms relaxed, the pressure changes by +3.07 and −2.70 GPa, which is a bulk modulus of 144 GPa. Each 1% of volume changes a by 0.40% and c by 0.20%. The r²SCAN gap changes by +47 meV when squeezed and by −43 meV when stretched, so dE/d ln V is −2.25 eV and dE/dP is 15.6 meV per GPa. The least direct gap is given no slope, since the cell folds the bands of a smaller one.", "Its elastic constants didn't settle whether the structure is mechanically stable, and these results are for it with its symmetry kept.", "The remaining notes are on the crystal's structure and ground state.", "The crystal's relaxation began in space group P-1 with 50 atoms in the primitive cell, and ended within 0.03 Å of the higher symmetry of space group I4/m."]}, "run_times": {"this_property": ["r²SCAN relaxation in a fixed cell, 11 runs (50 atoms, 72 k-points): from 71 s (1 step) to 5.8 min (9 steps) on 16 vCPUs (Intel Xeon), summing to 39 min.", "r²SCAN single point with band energies, 3 runs (50 atoms, 16 k-points): from 20 s (bands at 35 k-points) to 53 s (bands at 49 k-points) on 16 vCPUs, summing to 2.0 min.", "Together these used 11 vCPU-hours."]}}